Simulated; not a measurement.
{"formula": "Pd(IO3)2", "space_group": "Pbca", "property": "orbital make-up of the electronic states", "method": {"name": "r²SCAN+rVV10, with Löwdin's projections of the states", "program": "our DFT code", "known_error": "In our tests on 61 crystals, our DFT code and VASP agreed within 0.05 eV on a centre and 1 point on a share nine times in ten, but another choice of orbitals often changes a share by 10 to 60% of itself, and typically moves a centre by 0.1 eV, or by 0.3 for an early metal's d and 0.7 for a metal's p."}, "notes": ["Our DFT code projects the states on free atoms' orbitals, made orthogonal by Löwdin's method, and our own script averages over energy, so counts and shares are approximate.", "A shell's centre is the mean energy of the middle 80% of its filled states, over all its element's atoms, and its marks are the means around their 10% and 90% points. Its count includes its share of the bonds, so a formally empty shell has one too.", "What a shell has below the lowest energy that is counted, as in the 2s bands of N, O and F, is left out, so its count can be short.", "Energies are from the valence-band top, and states are counted down to −12 eV. A shell may have gaps between its marks, so its centre is a mean and needn't be a level. Weight in a distant band can pull a mark far out, and the centre too.", "The shares of the highest filled and the lowest empty state are means over any states that are degenerate with them. Those within 0.3 eV can differ, since a flatter band nearby can outweigh that state.", "The rest of the states lies in shells that aren't named, such as most elements' outer s, or in no orbital, as between the atoms. Most metals' empty p shells aren't projected on, so their neighbours' counts and shares take in part of that weight.", "These states are calculated without spin–orbit coupling, which would split I 5p.", "The remaining notes are on the crystal's structure and ground state.", "In our tests on compounds of Rh, Ir, Pd, Pt or Au with oxygen or a halogen, the gap in r²SCAN+rVV10 was typically 30 to 50% narrower than HSE06's, which may itself be too wide."], "values": {"filled_shells": {"Pd 4d": {"electrons_per_atom": 8.5, "centre_eV": -1.52, "lower_mark_eV": -5.2, "upper_mark_eV": -0.3}, "I 5p": {"electrons_per_atom": 2.2, "centre_eV": -6.21, "lower_mark_eV": -7.7, "upper_mark_eV": -2.7}, "O 2p": {"electrons_per_atom": 4.8, "centre_eV": -3.73, "lower_mark_eV": -7.0, "upper_mark_eV": -1.6}}, "shares_within_0.3_eV_of_the_valence_band_top_percent": {"Pd 4d": 65, "O 2p": 28, "I 5p": 1, "the rest": 6}, "shares_within_0.3_eV_of_the_conduction_band_bottom_percent": {"Pd 4d": 43, "O 2p": 25, "I 5p": 19, "the rest": 14}, "shares_of_the_highest_filled_state_percent": {"Pd 4d": 64, "O 2p": 30, "I 5p": 1, "the rest": 5}, "shares_of_the_lowest_empty_state_percent": {"Pd 4d": 43, "I 5p": 21, "O 2p": 21, "the rest": 15}}, "structure": {"cell": {"a": 5.858, "b": 5.947, "c": 14.876}, "sites": [["Pd", "4a", 0, 0, 0], ["I", "8c", 0.0355, 0.076, 0.3482], ["O", "8c", 0.1178, 0.6764, 0.6054], ["O", "8c", 0.1849, -0.0138, 0.4495], ["O", "8c", 0.2429, 0.7216, 0.2853]], "relaxed_in": "r²SCAN+rVV10", "starting_structure": "a measured one from the Crystallography Open Database"}, "ground_state": {"method": "r²SCAN+rVV10", "program": "our DFT code", "energy_above_hull_meV_per_atom": 7, "magnetic_order": "none"}, "run_times": {"this_property": ["Our DFT code, r²SCAN+rVV10 single point with density of states (36 atoms, 75 k-points, 400-point k-mesh for the density of states): 81 s on 16 vCPUs (AMD EPYC)."]}}